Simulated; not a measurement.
{"formula": "PbS", "space_group": "Fm-3m", "property": "a dopant's or impurity's charge states, levels and formation energy", "of": {"defect": "Se on S's site"}, "series": ["Guests on S's site in PbS (Fm-3m)", "Se on S's site in different crystals"], "results": {"r²SCAN+rVV10": {"method": {"name": "r²SCAN+rVV10 supercell at one k-point, searched from several starting structures in PBEsol, corrected for its size, and set against HSE06's band edges, with the energies of the states that are stable or nearly so from a larger supercell of 128 atoms at four k-points", "program": "VASP 6.6.1 for the supercells and the alignment of the band edges, and our DFT code for the host's permittivities, gap in HSE06 and competing phases, with our own scripts for the search, the relaxations and the size correction", "known_error": "As it's run here, against 16 measured levels of s and p elements on a site (12 in Si or Ge), this method was 0.09 eV off on average, or 7% of the gap (34% at worst), where guessing mid-gap is 31% off. That passed our mark. It gave no value for 2 more. For impurities of all sorts it missed our pass mark in Ge, since it lacked over a fifth of the levels and it often mistook the change from one guest to another: 29 levels were 24% of the gap off on average, and mostly too high. The tests of the method as it's run here weren't blind: the calculation, and our rules for which values count, were refined after results on those cases had been seen, though nothing was fitted to them. Formation energies were checked only for 8 interstitial 3d metals in Si, and were 0.43 eV (16%) from measured ones on average, and mostly too low.", "formation_energies": "They are VASP's, all raised by 0.02 eV, which is our DFT code's difference from it on single points at a charge of 0, each with its own elements. That is because VASP's PAW files here are lighter."}, "values": {"host_band_gap_in_HSE06_eV": 0.8, "stable_charges": [0], "transition_levels": [], "formation_energy_with_fermi_level_at_valence_band_top_eV": {"0": 0.05}, "formation_energy_with_fermi_level_in_mid_gap_eV": 0.05, "growth_for_these_energies": {"favours_the_defect": "most", "chemical_potentials_from_elements_at_0_K_eV": {"Se": 0.0, "S": -0.01}, "in_equilibrium_with": ["solid PbSe from the Materials Project"]}}, "bader_charges": {"method": "Bader's partition of r²SCAN+rVV10's density in our DFT code, on VASP's structures and spins, in units of e. They are usually much smaller than formal charges.", "by_the_cell's_charge": {"0": {"guest": -0.96, "atom_that_it_replaces": -1.06, "nearest_neighbours": [{"element": "Pb", "count": 6, "mean_charge": 1.04, "in_the_perfect_crystal": 1.06}]}}}, "second_code": {"method": "Our DFT code repeated the stable states in r²SCAN+rVV10 as single points on VASP's structures and spins, with its own PAW files and its own energies of the elements. It then searched each for a lower electronic state, with the spin free and the atoms held. The structures, the band edges, any change in a larger supercell and any hydrogen-like estimate are taken from the first calculation, so those aren't checked.", "formation_energy_from_the_elements_in_mid_gap": {"VASP_eV": 0.03, "dft_eV": 0.05}, "search_by_charge": {"0": "It found no state more than 0.05 eV lower."}}}, "HSE06": {"method": {"name": "HSE06 supercell at one k-point, with the atoms relaxed from where r²SCAN+rVV10 left them after a search in PBEsol, and corrected for its size, with r²SCAN+rVV10's changes of energy in a larger supercell of 128 atoms at four k-points", "program": "Our DFT code, after the semilocal runs in VASP 6.6.1, with our own scripts for the search, the relaxations and the size correction", "known_error": "As it's run here, against 18 measured levels of s and p elements on a site (13 in Si or Ge), this method was 0.08 eV off on average, or 9% of the gap (36% at worst), and mostly too high, where guessing mid-gap is 32% off. That passed our mark. For impurities of all sorts it missed our pass mark in Ge, since it lacked over a fifth of the levels and it often mistook the change from one guest to another: 30 levels were 24% of the gap off on average, and mostly too high. The tests of the method as it's run here weren't blind: the calculation, and our rules for which values count, were refined after results on those cases had been seen, though nothing was fitted to them."}, "values": {"host_band_gap_eV": 0.8, "stable_charges": [0], "transition_levels": []}}, "DD-RSH-CAM": {"method": {"name": "DD-RSH-CAM supercell at one k-point, with the atoms relaxed from where r²SCAN+rVV10 left them after a search in PBEsol, and corrected for its size, with r²SCAN+rVV10's changes of energy in a larger supercell of 128 atoms at four k-points", "program": "Our DFT code, after the semilocal runs in VASP 6.6.1, with our own scripts for the search, the relaxations and the size correction", "known_error": "As it's run here, against 16 measured levels of s and p elements on a site (13 in Si or Ge), this method was 0.10 eV off on average, or 10% of the gap (42% at worst), and mostly too high, where guessing mid-gap is 31% off. That passed our mark. It gave no value for 2 more. For impurities of all sorts it missed our pass mark in Ge, since it lacked over a fifth of the levels and it often mistook the change from one guest to another: 30 levels were 23% of the gap off on average, and mostly too high. The tests of the method as it's run here weren't blind: the calculation, and our rules for which values count, were refined after results on those cases had been seen, though nothing was fitted to them."}, "values": {"host_band_gap_eV": 0.59, "stable_charges": [0], "transition_levels": []}}}, "agreement": "The functionals r²SCAN+rVV10, HSE06 and DD-RSH-CAM agree that this defect stays neutral, with no donor or acceptor level. These results aren't independent: the hybrids start from r²SCAN+rVV10's structures and spins, or from each other's, and try no other charge, and r²SCAN+rVV10 takes HSE06's band edges.", "formation_energy_from_the_elements_in_mid_gap": {"about": "The guest comes from its element at 0 K, and any atom that it replaces returns to its own, so no compound limits their chemical potentials. The Fermi level is in the middle of HSE06's gap, and each method has its own lowest charge there. The elements have r²SCAN's structures and magnetic orders in each method, but for weak moments and moves worth under 0.05 eV, and any change that r²SCAN found in a larger supercell is added in each. Unless it's noted otherwise, the r²SCAN and rev-vdW-DF2 values are VASP's, shifted by our DFT code's difference from it on single points in r²SCAN. The HSE06 value comes from the same code and supercells as its levels, with no dispersion forces. The rev-vdW-DF2 value comes from single points in VASP on r²SCAN's structures and spins, at each charge within 0.5 eV of the lowest in r²SCAN. HSE06's and rev-vdW-DF2's formation energies haven't been checked against measurements.", "r²SCAN+rVV10": {"program": "VASP, shifted towards our DFT code", "charge": 0, "energy_eV": 0.05}, "HSE06": {"program": "our DFT code", "charge": 0, "energy_eV": 0.0, "by_charge_with_fermi_level_at_valence_band_top_eV": {"0": 0.0}}, "rev-vdW-DF2": {"program": "VASP, shifted towards our DFT code", "charge": 0, "energy_eV": 0.13}, "agreement": {"on_the_sign": "too near zero to tell", "spread_eV": 0.13}}, "explaining_quantities": {"about": "These are for the first supercell, and the charges that came out stable, except those whose energy is only an estimate. Each functional relaxes from the last one's structure, and stops once it's predicted to gain under 8 meV more (16 in r²SCAN, after its first step), so distances may be a few hundredths of an Å off its own minimum, or still the last one's. One k-point can split bonds that should be equal, by as much as 6% for a soft centre in a narrow gap, and so a splitting of that size doesn't show a real distortion. A guest's move off its site may be false too. Orbitals are Kohn–Sham ones at the supercell's one k-point, which misses the band edges, and count from that functional's own valence-band top with no correction for the cell's charge, so they aren't transition levels. The nearest atoms needn't all be bonded.", "host_band_edges_on_r²SCAN+rVV10's_structure_with_the_mean_potentials_aligned": {"r²SCAN+rVV10": {"valence_band_top_eV": 0.0, "conduction_band_bottom_eV": 0.6}, "HSE06": {"valence_band_top_eV": -0.15, "conduction_band_bottom_eV": 0.66}}, "host_static_permittivity_in_r²SCAN_principal_values": [217.1, 217.1, 217.1], "r²SCAN+rVV10": {"moments_and_shares": "within VASP's atomic spheres", "nearest_atoms_of_the_replaced_atom_Å": {"Pb": [2.97, 2.97, 2.97, 2.97, 2.97, 2.97]}, "by_charge": {"0": {"no_atom_moved_in_this_functional": true, "nearest_atoms_Å": {"Pb": [3.01, 3.02, 3.02, 3.02, 3.03, 3.04]}, "guest_off_its_site_Å": 0.01, "largest_move_of_a_host_atom_Å": 0.06, "the_cell's_moment_μB": 0, "highest_filled_orbital": {"eV": -0.33, "percent_on_the_guest": 4}, "lowest_empty_orbital": {"eV": 0.92, "percent_on_the_guest": 1}}}}, "HSE06": {"moments_and_shares": "Hirshfeld's and Voronoi's, in our DFT code", "nearest_atoms_of_the_replaced_atom_Å": {"Pb": [2.97, 2.97, 2.97, 2.97, 2.97, 2.97]}, "by_charge": {"0": {"no_atom_moved_in_this_functional": true, "nearest_atoms_Å": {"Pb": [3.01, 3.02, 3.02, 3.02, 3.03, 3.04]}, "guest_off_its_site_Å": 0.01, "largest_move_of_a_host_atom_Å": 0.06, "the_cell's_moment_μB": 0, "highest_filled_orbital": {"eV": -0.38, "percent_on_the_guest": 5}, "lowest_empty_orbital": {"eV": 1.15, "percent_on_the_guest": 1}}}}, "DD-RSH-CAM": {"moments_and_shares": "Hirshfeld's and Voronoi's, in our DFT code", "nearest_atoms_of_the_replaced_atom_Å": {"Pb": [2.97, 2.97, 2.97, 2.97, 2.97, 2.97]}, "by_charge": {"0": {"no_atom_moved_in_this_functional": true, "nearest_atoms_Å": {"Pb": [3.01, 3.02, 3.02, 3.02, 3.03, 3.04]}, "guest_off_its_site_Å": 0.01, "largest_move_of_a_host_atom_Å": 0.06, "the_cell's_moment_μB": 0, "highest_filled_orbital": {"eV": -0.41, "percent_on_the_guest": 5}, "lowest_empty_orbital": {"eV": 0.96, "percent_on_the_guest": 1}}}}}, "structure": {"host": {"relaxed_in": "r²SCAN+rVV10", "relaxed_by": "our DFT code", "cell": {"a": 5.942}, "sites": [["Pb", "4a", 0, 0, 0], ["S", "4b", 0.5, 0.5, 0.5]], "starting_structure": "a measured one from the Crystallography Open Database"}, "defect_in_r²SCAN+rVV10": {"supercell_vectors_Å": [[8.913, 0.0, -8.913], [0.0, 8.913, -8.913], [8.913, 8.913, 0.0]], "the_16_nearest_atoms_from_the_guest_by_charge_Å": {"0": [["Pb", 0.01, 0.0, -3.01], ["Pb", 0.01, -3.02, 0.01], ["Pb", 0.0, 3.02, 0.01], ["Pb", -3.02, 0.0, 0.01], ["Pb", 3.03, 0.01, 0.01], ["Pb", 0.0, 0.0, 3.04], ["S", -2.97, 0.0, -2.97], ["S", 0.0, -2.96, -2.97], ["S", -2.98, -2.97, 0.0], ["S", 2.97, 0.0, 2.97], ["S", -2.97, 2.98, 0.01], ["S", 2.99, 2.96, 0.01], ["S", 2.98, 0.0, -2.97], ["S", 0.0, -2.97, 2.98], ["S", 0.0, 2.98, -2.97], ["S", 2.98, -2.98, 0.0]]}}}, "notes": {"on all the methods": ["Charges from +2 to −2 were calculated, in a supercell of 54 atoms whose images lie 12.6 Å apart. There, at one mean-value k-point, away from Γ, VASP relaxed 20 defect structures with PBEsol, and then, with r²SCAN+rVV10, the best at each charge that the defect held. A relaxation stops, often at its first step in the second functional, once it is predicted to gain under 4 meV more in the first or 8 meV in the second (16 after its first step), and that gain is counted. One that runs out of steps may have up to 50 meV left. The size correction (after Kumagai and Oba) uses a static permittivity of over 200. Of the structures in PBEsol, 4 began from random distortions, at a charge of 0. Where PBEsol left other forms near the best there, the lowest few were relaxed in r²SCAN+rVV10 too. That stage found no clearly lower state that is counted.", "At a charge of 0, it has 6 Pb at 3.02 Å, where S had 6 Pb at 2.97 Å.", "An electron that might trap itself beside it wasn't sought.", "Only the nearest neighbours are listed, so longer bonds may be left out.", "Every value leaves out spin–orbit coupling, which in r²SCAN+rVV10 narrows the host's gap by 0.48 eV (82%).", "The host was relaxed with its symmetry kept. On a coarser k-mesh that both codes took, VASP's gap with the supercell's PAW files differs from our DFT code's in HSE06 by +0.011 eV (+1.4%), and in DD-RSH-CAM by +0.051 eV (+8.7%). The conduction-band bottom is set by our DFT code's gap, so depths below it from VASP's cells would change by as much against VASP's own.", "DD-RSH-CAM's share of exact exchange comes from the electronic permittivity in r²SCAN, and wasn't made self-consistent. Fitted to the screening in the random-phase approximation on r²SCAN's bands, its inverse range is 1.22 Å⁻¹.", "Spin–orbit coupling closes the host's gap in r²SCAN, or nearly does, and may invert its bands, so that gap's change may understate how far the edges move.", "The search can still miss a lower structure. In 91 settled defects of a random sample, twelve further random starting structures at each charge that they held lowered the least energy at some Fermi level by over 0.1 eV in 11, in r²SCAN's first supercell. The median of those falls was 0.4 eV (17% of the gap), and the largest 1.9 eV. Counting unstable charges too, 27 of 424 states fell by over 0.1 eV. This record's values include no such further random structures.", "To scale any error here, 0.1 eV is 12% of this crystal's gap in HSE06. The tests and other runs of ours that the methods' notes cite mostly used earlier builds of the programs."], "on r²SCAN+rVV10": ["Aligned by the mean electrostatic potential, HSE06's valence-band top lies 0.15 eV below r²SCAN+rVV10's, and its conduction-band bottom 0.06 eV above r²SCAN+rVV10's, whose gap is 0.60 eV with the supercell's settings. Unless it is said below, a deep level stays put while those edges move, so its depth changes by that edge's shift.", "With r²SCAN+rVV10, VASP also relaxed the states that are stable or nearly so in a larger supercell, of 128 atoms whose images lie 16.8 Å apart, and corrected them likewise. That changed their energies by −0.01 eV at 0. In that cell they and the perfect crystal were last relaxed with four k-points in place of one, which by itself changed their energies by up to 0.01 eV. The results include those changes, while the structures are the first cell's. Any other charge takes the change of the nearest one that was repeated. Counting from the valence-band top, the first cell alone gave no level in the gap.", "The defect is neutral at every Fermi level, with no level in the gap.", "With the Fermi level at the valence-band top, the formation energy is 1.74 eV at a charge of +2. By these runs that charge is never stable, and in a larger cell the defect may not keep it.", "The chemical potentials rest on energies at 0 K in r²SCAN+rVV10, by our DFT code, of the elements, the host and any competing phases, each relaxed within its symmetry and searched for lower magnetic states in small cells. Those phases were picked from lists of known and predicted crystals by earlier calculations and learned potentials' estimates, so one may have been missed. Unmeasured cells that seem to be only the host with a little of the guest weren't counted.", "The formation energy depends only on the difference between the two chemical potentials, and other pairs may give the same."], "on HSE06": ["Our DFT code then relaxed the perfect cell and two of the defect's structures in HSE06, on the same lattice but without dispersion forces. The perfect cell's atoms hardly moved. The valence-band top is the perfect cell's highest level, moved by HSE06's step from its k-point to the true top, and the gap of 0.8 eV is HSE06's by our DFT code.", "At each structure's end our DFT code searched for a lower electronic state, with the net spin free. The atoms were held in that search, so it can miss a state that is lower only once they have moved. For the states that count it found none more than 0.03 eV lower.", "With r²SCAN+rVV10, VASP also relaxed the states that are stable or nearly so in a larger supercell, of 128 atoms whose images lie 16.8 Å apart, and corrected them likewise. That changed their energies by −0.01 eV at 0. In that cell they and the perfect crystal were last relaxed with four k-points in place of one, which by itself changed their energies by up to 0.01 eV. HSE06 wasn't run in that cell, and its energies at those charges are given the same changes. Any other charge takes the change of the nearest one that was repeated.", "The defect is neutral at every Fermi level, with no level found in the gap. No positive state was found to be stable in the gap. No negative state was found to be stable in the gap.", "Counting from the valence-band top, the study from r²SCAN+rVV10's energies, in the same gap, has no level in the gap.", "The defect's own relaxation in HSE06 gained 0.04 eV at +2 and 0.00 eV at 0."], "on DD-RSH-CAM": ["Our DFT code then relaxed the perfect cell and two of the defect's structures in DD-RSH-CAM, on the same lattice but without dispersion forces. The perfect cell's atoms hardly moved. The valence-band top is the perfect cell's highest level, moved by DD-RSH-CAM's step from its k-point to the true top, and the gap of 0.6 eV is DD-RSH-CAM's by our DFT code. DD-RSH-CAM's share of exact exchange falls from 100% at short range to 7% at long range, which is the inverse of the crystal's electronic permittivity, and is half way between at 0.4 Å.", "At each structure's end our DFT code searched for a lower electronic state, with the net spin free. The atoms were held in that search, so it can miss a state that is lower only once they have moved. For the states that count it found none more than 0.03 eV lower.", "With r²SCAN+rVV10, VASP also relaxed the states that are stable or nearly so in a larger supercell, of 128 atoms whose images lie 16.8 Å apart, and corrected them likewise. That changed their energies by −0.01 eV at 0. In that cell they and the perfect crystal were last relaxed with four k-points in place of one, which by itself changed their energies by up to 0.01 eV. DD-RSH-CAM wasn't run in that cell, and its energies at those charges are given the same changes. Any other charge takes the change of the nearest one that was repeated.", "The defect is neutral at every Fermi level, with no level found in the gap. No positive state was found to be stable in the gap. No negative state was found to be stable in the gap.", "Counting from the valence-band top, the study from r²SCAN+rVV10's energies, in HSE06's gap of 0.8 eV, has no level in the gap.", "The defect's own relaxation in DD-RSH-CAM gained 0.02 eV at +2 and 0.00 eV at 0."]}, "run_times": ["HSE06 single point, with a search for lower states, in our DFT code (54 atoms): 236 s on 8 vCPUs (AMD EPYC).", "HSE06 relaxation, with a search for lower states, in our DFT code, 3 runs (54 atoms): 85 to 256 s each on 8 vCPUs (AMD EPYC).", "HSE06 band edges of the host in our DFT code (2 atoms): 5 s on 16 vCPUs (AMD EPYC).", "DD-RSH-CAM single point, with a search for lower states, in our DFT code (54 atoms): 211 s on 8 vCPUs (AMD EPYC).", "DD-RSH-CAM relaxation, with a search for lower states, in our DFT code, 3 runs (54 atoms): 161 to 646 s each on 8 vCPUs (AMD EPYC, Intel Xeon).", "DD-RSH-CAM band edges of the host in our DFT code (2 atoms): 6 s on 16 vCPUs (AMD EPYC).", "HSE06 single point of a reference in our DFT code, 2 runs (3 to 32 atoms): 17 to 44 s each on 8 vCPUs (AMD EPYC).", "r²SCAN+rVV10 single point, with a search for lower states, in our DFT code, 2 runs (54 atoms): 43 to 119 s each on 8 vCPUs (AMD EPYC, Intel Xeon).", "r²SCAN+rVV10 single point of a reference in our DFT code, 2 runs (3 to 32 atoms): 3 to 9 s each on 8 vCPUs (AMD EPYC, Intel Xeon)."]}